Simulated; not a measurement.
{"formula": "Ba2AuGa4Al3", "space_group": "P-4m2", "property": "optical response and colour of a metal", "method": {"name": "r²SCAN", "program": "dft", "known_error": "In our tests on 21 metals, its reflectance near 633 nm missed the measured one by 4 percentage points in the median, but by 19 to 28 in copper, TiN and AuAl₂, and in an earlier test by 38 in VN."}, "notes": ["The spectrum is that of independent particles, without local fields or spin–orbit coupling. The free electrons' damping isn't calculated, but taken as 0.1 eV. The transitions between bands are smeared by 0.1 eV, and their lifetimes, which would smooth peaks and dips, are left out.", "A reflectance is a flat surface's at normal incidence, and the colour is that of its mirror reflection in daylight. They and ε are means over polarisations. The film is free-standing and has that mean ε, and the sunlight is AM1.5G. The sphere is far smaller than the wavelength, and a value for a range is a mean over photon energy.", "The lowest plasmon is taken as the first energy at which ε₁ rises through zero with an ε₂ under 2, or under 5 if that zero is sharp. The strongest peak of energy loss can lie far higher. Over 8 eV ε₁ often grazes zero, so the plasmon can be many eV wide, and another zero could have counted. Its energy hasn't been tested against measurement."], "values": {"unscreened_plasma_energy_of_free_electrons_eV": 4.26, "least_unscreened_plasma_energy_over_polarisations_eV": 2.99, "polarisation_of_plasmon_and_onset": "across c", "lowest_plasmon_eV": 11.92, "interband_onset_eV": null, "reflectance_percent": {"450 nm": 57, "550 nm": 59, "633 nm": 55, "650 nm": 55}, "permittivity_at_633_nm": {"ε1": 1.1, "ε2": 23}, "interband_ε2": {"0.5 eV": 57, "0.75 eV": 38, "1 eV": 27, "1.25 eV": 20, "1.5 eV": 21, "2 eV": 23, "3 eV": 16, "5 eV": 5.3}, "colour_CIELAB": {"L*": 81, "a*": -2, "b*": 1, "C*": 2}, "sunlight_absorbed_by_an_opaque_piece_percent": 40, "daylight_through_a_10_nm_film_percent": 19, "width_of_hyperbolic_range_eV": 0.0, "absorption_of_a_small_sphere_in_water_um2_per_um3": {"400 to 700 nm": 13, "700 to 1350 nm": 6.0}, "mean_interband_ε2_from_800_to_2500_nm": 30}, "structure": {"cell": {"a": 4.533, "c": 11.038}, "sites": [["Ba", "2g", 0, 0.5, 0.2515], ["Au", "1a", 0, 0, 0], ["Ga", "1c", 0.5, 0.5, 0.5], ["Ga", "1d", 0, 0, 0.5], ["Ga", "2g", 0, 0.5, 0.8714], ["Al", "1b", 0.5, 0.5, 0], ["Al", "2g", 0, 0.5, 0.6279]], "relaxed_in": "r²SCAN", "starting_structure": "a calculated one from the Alexandria database"}, "ground_state": {"method": "r²SCAN", "program": "dft", "energy_above_hull_meV_per_atom": 62, "magnetic_order": "none"}, "notes_on_the_results": {"notes": ["The free electrons' plasma energy is 4.26 eV (4.8 across c and 3.0 along c). The plasmon is given for light polarised across c, where the crystal conducts best. That polarisation's ε₁ first rises through zero at 1.46 eV, but with an ε₂ of 22 that is too damped to count as a plasmon. The lowest zero that is sharp, or has little loss, is the plasmon at 11.92 eV.", "Up to 8 eV, the mean ε₂ of the transitions between bands has a local peak of 25 at 2.1 eV. For light polarised across c, the ε₂ of the transitions between bands is already over 1 at 0.3 eV, the lowest energy that is looked at, so no onset is given. A clear window, in which it stays under 1 just above the plasmon, is looked for only where the plasmon lies under 5 eV.", "At 633 nm, depending on the polarisation, it reflects 57% across c and 53% along c, a contrast of 4 points.", "The absorption of a small sphere of it in water has no strong, clear peak between 0.5 and 5 eV, but rises to 98 μm² per μm³ by 5 eV. The sphere's plasmon needs ε₁ near −3.5 and a small ε₂.", "From 2.05 eV to 2.32 eV, ε₁ is negative for one polarisation and positive for another, and that is the widest of several such stretches. But to count as hyperbolic it has to be larger in size than ε₂ in both, and no such range is 0.05 eV wide. Within that stretch it comes nearest at 2.11 eV, where ε is −2.0 + 27i across c and 1.3 + 20i along c."]}, "run_times": {"this_property": ["r²SCAN single point with independent-particle optics (10 atoms, 256 k-points, 128-point k-mesh for the optics, 125 bands, k·p interpolation between the k-points): 2.1 min on 4 vCPUs (AMD EPYC)."]}}